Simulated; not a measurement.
{"material": "amorphous Si₇₄Al₂₆ oxynitride with 8% N", "family": "silicate glasses and oxynitrides", "design": {"base": "Si", "second": "Al", "second_percent": 26, "third": null, "third_percent": 0, "fourth": null, "fourth_percent": 0, "nitrogen": 8}, "nominal_atomic_percent": {"Al": 9.29, "N": 5.14, "O": 59.12, "Si": 26.45}, "method": "One cell of this glass, which learned potentials quenched from the melt and DFT then relaxed. One cell's values scatter about the glass's. Springs kept the hot anions from pairing. So fast a quench leaves more disorder than a real glass has, and the composition may really crystallise or unmix. VASP then calculated the cells in r²SCAN+rVV10 at one k-point, without spin. A learned potential proposes how the ions follow a strain or a field, and directions in which it slides are pinned. That can leave one cell's modulus a fifth too high. The moduli are Voigt's averages, an upper bound. Neighbours are counted within 1.32 times the cation's usual distance to its three nearest anions, and their means are over the cations. The mean bond length averages each kind of bond's median. The formation energy is from the elements' crystals and molecules, with no correction. The electrons' responses are plain r²SCAN's. The spectrum is of independent electrons on a finer mesh, with the empty bands raised by HSE06's shift. Tauc's line is fitted where α is 30,000 to 200,000 per cm, and no gap is given where it ends well below the cells' lowest transitions. The index is at 633 nm, from ε∞ in a finite field, with that spectrum's dispersion.", "check_against_measurements": {"summary": "Against measurements on dense films and bulk glasses of oxides and oxynitrides, this method's mean error, and its root-mean-square error in a change, were: density 1% low and 5% (45 cases); Young's modulus 18% low and 21% (29 cases); index 1% high and 3% (34 cases); dielectric constant κ 3% low and 37% (76 cases); Tauc gap 13% low and 23% (31 cases, and 1 with no value). Over amorphous materials of all sorts, they were 1% high and 2% for 50 bond lengths, and 1% high and 13% for 53 coordination numbers. No formation energy or thermal conductivity was compared.", "properties": {"density": {"bar": "met", "least_change_taken_as_resolved": "12%"}, "Young's modulus": {"bar": "missed, with an error in a change of 21% (23% among films), against a bar of 11% and 64% for predicting no change", "least_change_taken_as_resolved": "26%"}, "refractive index": {"bar": "missed, with an error in a change of 4.1% among films, against a bar of 3.5% and 19% for predicting no change", "least_change_taken_as_resolved": "7%"}, "dielectric constant κ": {"bar": "missed, with an error in a change of 37% (45% among films), against a bar of 15% and 90% for predicting no change", "least_change_taken_as_resolved": "57%"}, "Tauc gap": {"bar": "missed, with an error in a change of 23%, against a bar of 9% and 39% for predicting no change", "least_change_taken_as_resolved": "26%"}, "mean bond length": {"bar": "missed, with an error in a change of 2.7% among films, against a bar of 2% and 22% for predicting no change", "least_change_taken_as_resolved": "4%"}, "mean coordination number": {"bar": "missed, with an error in a change of 13% (15% among films), against a bar of 10% and 69% for predicting no change", "least_change_taken_as_resolved": "17%"}}}, "atoms_in_the_cell": {"Al": 9, "N": 5, "O": 58, "Si": 26}, "density_g_per_cm3": 2.305, "youngs_modulus_gpa": 66.597, "mean_coordination": 3.971, "mean_bond_length_angstrom": 1.66, "formation_energy_ev_per_atom": -2.784, "static_dielectric_constant": 4.653, "refractive_index": 1.521, "tauc_gap_ev": 6.076, "bulk_modulus_gpa": 40.727, "shear_modulus_gpa": 27.128, "electronic_dielectric_constant": 2.284, "hse06_gap_between_levels_at_gamma_ev": 4.279, "failures": [], "structure_from_the_learned_potential": {"cubic_cell_side_angstrom": 11.261, "positions_angstrom": {"Al": [[0.524, 2.618, 9.033], [9.252, 10.734, 2.385], [0.572, 7.634, 1.218], [3.876, 0.29, 7.107], [0.565, 4.836, 1.904], [5.235, 0.456, 10.622], [3.908, 7.622, 8.471], [3.12, 5.692, 0.913], [5.642, 2.016, 8.476]], "N": [[8.261, 3.025, 5.052], [5.063, 0.229, 8.499], [9.872, 8.813, 8.45], [3.653, 1.627, 10.817], [2.334, 4.478, 2.031]], "O": [[7.47, 8.336, 5.091], [5.538, 2.539, 5.046], [0.526, 1.957, 7.486], [6.374, 5.77, 1.171], [6.606, 4.415, 10.018], [5.498, 6.881, 5.903], [7.786, 4.406, 2.821], [5.95, 7.123, 3.33], [3.153, 6.38, 4.645], [6.437, 1.778, 10.102], [4.949, 4.309, 2.848], [7.561, 0.803, 5.613], [9.917, 7.463, 5.273], [0.658, 6.189, 8.857], [4.8, 11.214, 0.97], [7.493, 10.144, 7.929], [10.901, 10.916, 1.902], [9.427, 6.372, 9.619], [6.311, 8.454, 1.053], [8.648, 3.014, 10.942], [3.71, 2.065, 2.269], [9.301, 9.876, 6.003], [2.466, 8.046, 9.347], [1.733, 6.531, 0.116], [10.314, 1.265, 5.396], [4.303, 4.525, 6.33], [2.139, 0.175, 1.41], [5.104, 8.84, 8.291], [3.278, 10.471, 5.964], [4.529, 3.395, 8.983], [0.797, 10.871, 6.418], [11.255, 6.399, 2.215], [7.525, 5.679, 5.014], [9.833, 0.232, 7.822], [3.751, 1.98, 6.81], [6.367, 10.18, 10.313], [0.803, 6.06, 5.7], [1.384, 8.951, 1.87], [3.935, 4.568, 10.911], [6.711, 2.69, 7.368], [8.819, 0.932, 3.227], [1.943, 3.473, 9.519], [4.781, 6.196, 8.993], [6.389, 3.129, 1.043], [8.06, 10.528, 1.108], [11.182, 7.969, 10.718], [11.047, 1.889, 10.429], [9.273, 9.301, 3.411], [8.429, 8.438, 10.822], [4.13, 6.991, 1.358], [3.125, 6.927, 6.932], [10.527, 4.013, 9.356], [3.079, 3.261, 4.441], [9.968, 4.973, 4.47], [1.555, 10.705, 3.846], [10.788, 3.948, 0.892], [1.59, 8.581, 5.375], [10.031, 5.445, 7.125]], "Si": [[9.13, 10.014, 7.622], [9.615, 8.01, 9.815], [10.232, 3.175, 10.894], [3.515, 0.931, 1.138], [3.317, 3.084, 10.166], [7.342, 9.411, 0.27], [9.029, 8.771, 4.878], [10.441, 6.013, 5.64], [1.25, 7.222, 9.944], [7.08, 3.083, 10.865], [6.949, 2.306, 5.835], [4.124, 3.045, 5.643], [4.156, 6.05, 5.891], [10.424, 5.53, 8.686], [10.965, 0.765, 6.784], [1.79, 10.205, 5.344], [3.468, 3.535, 2.867], [2.009, 7.084, 5.589], [8.855, 1.409, 4.722], [5.096, 4.835, 9.684], [1.124, 10.497, 2.256], [8.403, 4.505, 4.316], [6.37, 4.4, 2.049], [5.677, 7.148, 1.726], [6.656, 7.021, 4.77], [6.076, 10.054, 8.638]]}}, "structure_relaxed_by_dft": {"cubic_cell_side_angstrom": 11.24, "positions_angstrom": {"Al": [[0.528, 2.628, 9.007], [9.237, 10.729, 2.373], [0.56, 7.612, 1.213], [3.873, 0.278, 7.088], [0.546, 4.818, 1.922], [5.219, 0.443, 10.595], [3.898, 7.61, 8.46], [3.106, 5.685, 0.919], [5.624, 2.011, 8.462]], "N": [[8.247, 3.019, 5.049], [5.057, 0.221, 8.483], [9.865, 8.787, 8.431], [3.655, 1.624, 10.79], [2.317, 4.473, 2.034]], "O": [[7.466, 8.334, 5.085], [5.526, 2.531, 5.032], [0.548, 1.965, 7.46], [6.354, 5.76, 1.162], [6.609, 4.4, 10.001], [5.484, 6.888, 5.9], [7.767, 4.403, 2.818], [5.948, 7.109, 3.327], [3.148, 6.367, 4.635], [6.423, 1.763, 10.082], [4.932, 4.31, 2.855], [7.553, 0.792, 5.599], [9.906, 7.448, 5.243], [0.642, 6.175, 8.843], [4.801, 11.193, 0.971], [7.496, 10.116, 7.909], [10.88, 10.91, 1.879], [9.388, 6.36, 9.617], [6.305, 8.44, 1.052], [8.635, 2.965, 10.925], [3.704, 2.065, 2.267], [9.311, 9.866, 5.985], [2.459, 8.037, 9.335], [1.723, 6.515, 0.117], [10.306, 1.268, 5.379], [4.305, 4.518, 6.324], [2.142, 0.169, 1.396], [5.101, 8.818, 8.273], [3.279, 10.445, 5.939], [4.525, 3.393, 8.968], [0.799, 10.843, 6.411], [11.213, 6.385, 2.215], [7.509, 5.671, 5.017], [9.826, 0.241, 7.809], [3.754, 1.971, 6.81], [6.362, 10.159, 10.29], [0.803, 6.034, 5.703], [1.373, 8.931, 1.857], [3.937, 4.567, 10.904], [6.7, 2.681, 7.357], [8.814, 0.949, 3.211], [1.939, 3.49, 9.504], [4.774, 6.187, 8.977], [6.369, 3.119, 1.046], [8.039, 10.532, 1.104], [11.15, 7.95, 10.705], [11.044, 1.878, 10.397], [9.263, 9.295, 3.393], [8.419, 8.435, 10.814], [4.115, 6.986, 1.359], [3.112, 6.913, 6.929], [10.495, 4.003, 9.338], [3.061, 3.251, 4.443], [9.954, 4.955, 4.457], [1.54, 10.689, 3.833], [10.761, 3.932, 0.894], [1.576, 8.559, 5.355], [9.987, 5.442, 7.112]], "Si": [[9.133, 9.994, 7.607], [9.595, 8.001, 9.801], [10.216, 3.151, 10.873], [3.515, 0.932, 1.134], [3.31, 3.086, 10.154], [7.326, 9.407, 0.269], [9.023, 8.763, 4.864], [10.421, 5.998, 5.628], [1.239, 7.211, 9.926], [7.067, 3.061, 10.849], [6.936, 2.294, 5.823], [4.114, 3.039, 5.638], [4.152, 6.042, 5.885], [10.384, 5.524, 8.674], [10.959, 0.769, 6.768], [1.786, 10.181, 5.327], [3.448, 3.532, 2.868], [2.001, 7.066, 5.583], [8.843, 1.409, 4.713], [5.098, 4.83, 9.672], [1.122, 10.48, 2.24], [8.384, 4.497, 4.314], [6.349, 4.392, 2.05], [5.662, 7.139, 1.727], [6.646, 7.019, 4.772], [6.078, 10.033, 8.614]]}}, "run_times": ["melt and quench on the learned potential PET-MAD-S 1.6, 6 runs (98 atoms): 7,065 to 7,682 s each on 4 vCPUs (AMD EPYC).", "r²SCAN+rVV10 relaxation in VASP, 6 runs (98 atoms): 190 to 440 s each on 16 vCPUs (AMD EPYC, Intel Xeon).", "r²SCAN response to a field in VASP, 4 runs (98 atoms): 832 to 1,515 s each on 16 vCPUs (AMD EPYC).", "r²SCAN response to a field in VASP (again, by damped steps, as the Born charges had missed their sum rule) (98 atoms): 1,743 s on 16 vCPUs (AMD EPYC).", "r²SCAN+rVV10 force constants in VASP, 4 runs (98 atoms): 548 to 712 s each on 16 vCPUs (AMD EPYC, Intel Xeon).", "r²SCAN+rVV10 elastic constants in VASP, 6 runs (98 atoms): 589 to 981 s each on 16 vCPUs (AMD EPYC, Intel Xeon).", "HSE06 levels in VASP, 4 runs (98 atoms): 101 to 176 s each on 16 vCPUs (AMD EPYC, Intel Xeon).", "r²SCAN optical spectrum in VASP, 4 runs (98 atoms): 316 to 540 s each on 16 vCPUs (AMD EPYC, Intel Xeon)."]}